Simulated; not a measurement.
{"formula": "Zr6RhPt", "space_group": "R-3", "property": "relaxed structure and formation energy", "method": {"name": "r²SCAN", "program": "dft", "known_error": "On alloys and other crystals with few anions or none in our tests, it missed measured formation enthalpies by 0.05 eV per atom and volumes by 1.5% on average. Its competing phases and elements may have used any of our builds. Put on one zero, their energies agreed within 0.13 meV per atom in nine of ten, but about one magnetic run in fifty ended in another state."}, "notes": ["A learned potential took the relaxation's first steps, and DFT finished it. No distortion of lower symmetry was looked for, except any that an order of spins or orbitals brings, so the crystal may be unstable against one.", "The values with spin–orbit coupling rest on a further run, with no atom moved. All the others leave it out.", "The hull is built from a list of measured and predicted phases of these elements, in the same method. Most of those were relaxed by a learned potential and then loosely by DFT, which in a few left the potential's cell as it was.", "In our tests the cohesive energies of 22 transition metals missed by 0.4 eV per atom on average, and a compound carries its elements' errors in proportion.", "The states at the Fermi level are averaged over about 0.1 eV.", "The formation energy is relative to ω-Zr (lower in r²SCAN than its usual form), fcc Rh and fcc Pt.", "Our list of phases has no other structure of this formula, so none was compared."], "structure": {"cell": {"a": 7.608, "c": 9.607}, "sites": [["Zr", "18f", 0.0009, 0.2565, 0.7485], ["Rh", "3a", 0, 0, 0], ["Pt", "3b", 0, 0, 0.5]], "relaxed_in": "r²SCAN", "before_relaxation": {"source": "a calculated one from the Alexandria database", "space_group": "R-3", "cell": {"a": 7.591, "c": 9.738}, "sites": [["Zr", "18f", 0.0012, 0.2573, 0.7487], ["Rh", "3a", 0, 0, 0], ["Pt", "3b", 0, 0, 0.5]]}}, "values": {"formation_energy_eV_per_atom": -0.462, "energy_above_hull_meV_per_atom": 74, "cohesive_energy_eV_per_atom": 6.12, "band_gap_eV": 0.0, "states_at_fermi_level_per_eV_per_atom": 1.12, "unenhanced_sommerfeld_coefficient_mJ_per_K2_per_mol_of_atoms": 2.64, "density_g_per_cm3": 8.74, "volume_Å3_per_atom": 20.06, "magnetic_order": "none", "formation_energy_with_spin_orbit_eV_per_atom": -0.466, "band_gap_with_spin_orbit_eV": 0.0, "states_at_fermi_level_with_spin_orbit_per_eV_per_atom": 1.11, "dimensions_of_bonding": 3, "is_polar": false, "nearest_neighbours_Å": {"Zr–Zr": 2.71, "Zr–Rh": 2.98, "Zr–Pt": 2.99}, "neighbours": {"Zr": "10 Zr (2 at 2.71 to 2.73 and 8 at 3.27 to 3.37 Å), 2 Rh at 2.98 and 3.10 Å and 2 Pt at 2.99 and 3.08 Å", "Rh": "12 Zr (6 at 2.98 and 6 at 3.10 Å) [icosahedron]", "Pt": "12 Zr (6 at 2.99 and 6 at 3.08 Å) [icosahedron]"}, "lowest_mixture_of_other_formulas": [{"formula": "Zr3Pt", "space_group": "I-42m", "share_of_atoms": 0.5, "formation_energy_eV_per_atom": -0.63, "structure_is_from": "our own calculations"}, {"formula": "Zr7Rh3", "space_group": "P6_3mc", "share_of_atoms": 0.417, "formation_energy_eV_per_atom": -0.532, "structure_is_from": "Alexandria"}, {"formula": "Zr", "share_of_atoms": 0.083}], "energy_above_that_mixture_meV_per_atom": 74}, "notes_on_the_results": {"notes": ["No lower state came from starting with parallel or opposed spins. The first, coarse run had moments, which died in the relaxation."]}, "run_times": {"relaxation_and_ground_state": ["The learned potential PET-MAD, first guess at the structure, which DFT may not use (8 atoms): 12 s on 4 vCPUs (AMD EPYC).", "r²SCAN single point, 10 runs (8 atoms): from 16 s (54 k-points, spin-polarised) to 45 s (250 k-points, spin-polarised, light settings) on 4 vCPUs (Intel Xeon), summing to 4.6 min.", "r²SCAN single point, 5 runs (spin-polarised, light settings): from 8 s (16 atoms, 5×5×5 k-mesh) to 12 s (8 atoms, 250 k-points) on 16 vCPUs (AMD EPYC), summing to 48 s.", "r²SCAN relaxation, 3 runs (8 atoms): from 11 s (648 k-points, 5 steps) to 23 s (250 k-points, spin-polarised, 6 steps) on 16 vCPUs, summing to 56 s.", "r²SCAN single point with band energies (8 atoms, 250 k-points, bands at 246 k-points): 7 s on 16 vCPUs (AMD EPYC).", "r²SCAN single point with density of states (8 atoms, 108 k-points, 864-point k-mesh for the density of states): 12 s on 16 vCPUs (Intel Xeon).", "r²SCAN+SOC single point with density of states (8 atoms, 108 k-points, 864-point k-mesh for the density of states): 19 s on 16 vCPUs (AMD EPYC).", "Together these used 57 vCPU-minutes."]}}